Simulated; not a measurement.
{"subject": "Segregation of Zr to the coincidence interface of Rh(111) with Si-terminated 3C-SiC(111)", "series": ["Guests at the coincidence interface of Rh(111) with Si-terminated 3C-SiC(111), in which the guest changes", "Zr at the interfaces of Rh (fcc), in which the other material or the faces that meet changes"], "method": "Plane-wave PAW r²SCAN, at a cutoff of 450 eV, with no spin–orbit coupling, zero-point energy or entropy. The periodic cell has 156 sites and one guest for every 0.75 nm² of the interface, 9.3 Å from its images. Its size is fixed, and its second interface, whose atoms are held, is 15.2 Å away across the Rh. The learned potential PET-MAD proposed forms at the interface from 19 starts. r²SCAN relaxed 4 of those forms, mostly the likeliest to be lowest. The perfect crystal, in a cell of 108 sites, was searched likewise. The starts had the guest both on sites and in holes, and an atom that it replaces goes to the perfect crystal. A guest beside a vacancy wasn't tried, and a large one may lie lower there. Nor was it tried on the sites of the SiC or inside that, where it may lie lower. Relaxations ran to 0.015 eV/Å, looser than the program's default, on 6 k-points with a Gaussian smearing of 0.25 eV. Each energy is a single point on 33 k-points, at a smearing of 0.15 eV, with a search for lower electronic states, extrapolated to no smearing. In those the program solves a few k-points and interpolates to the rest, which isn't its default, and the search's trials take a coarser mesh. The other cells' meshes are about as dense. The other methods are such single points on r²SCAN's lowest structures, scaled to their own volume of Rh: PBEsol (390 eV, lengths × 0.9943) and RPBE (390 eV, lengths × 1.0142). Neighbours are an element's atoms up to 1.25 times as far as its nearest. A segregation energy is a form's energy less that of the guest's lowest form in the perfect crystal, so a negative one means that the interface binds it. Whether the guest would dissolve or precipitate isn't tested.", "known_errors": "In our tests on 6 cases at interfaces, twice the area moved the lowest segregation energy by 0.04 eV on average (8% of the mean size, and at most 0.11 eV), and the change in the work of separation by 0.07 eV on average (8% of the mean size, and at most 0.18 eV). Harder searches on other potentials found a form over 0.05 eV lower, in the bulk or at the interface, in none of 20 random cases, and on the faces in 4 of 20. None of those tests had a compound wire or SiO2. ", "lab_check": "Too few measurements could be compared to pass or fail our segregation energies at interfaces. Against the only one, a loosely measured enthalpy at Al's interface with Al₂O₃, r²SCAN bound the guest too weakly, by 57% of the measured size.", "clean_interface": {"method": "r²SCAN", "surface_cells_of_wire_and_partner": [4, 3], "angle_between_their_shortest_lattice_vectors_deg": 30.0, "wire_strain_percent": 0, "partner_principal_strains_percent": [0.7, 0.7], "wire_thickness_A": 15.2, "partner_thickness_A": 10.2, "wire_atoms_in_a_full_layer": 12, "wire_atoms_added_at_the_interface": 0, "wires_outer_layers": [{"atoms": 12, "spacing_from_the_partners_first_layer_A": 2.18}], "pairs_across_the_interface": {"Rh-C": {"shortest_A": 2.6, "within_2.62_A": {"pairs_per_nm2": 4.0, "mean_A": 2.6}}, "Rh-Si": {"shortest_A": 2.37, "within_3.04_A": {"pairs_per_nm2": 24.0, "mean_A": 2.56}}}, "work_of_separation_J_m2": 4.39, "work_of_parting_one_layer_within_the_wire_J_m2": 3.78, "found_by": "learned potentials' searches over translations and the number of the wire's atoms, with the lowest forms relaxed in r²SCAN. The orientation and termination were chosen, and the interface was kept sharp."}, "in_the_perfect_crystal": [{"form": "in place of Rh", "r²SCAN": {"site_without_the_guest": {"neighbours": "12 Rh at a mean 2.69 Å", "Voronoi_volume_A3": 13.7}, "guest_to_neighbours_A": {"Rh": [2.72, 2.72, 2.72, 2.72, 2.72, 2.72, 2.72, 2.72, 2.72, 2.72, 2.72, 2.72]}, "guest_Voronoi_volume_A3": 14.2, "largest_move_of_the_host_A": 0.04, "guest_Bader_charge_e": 1.73, "guest_Hirshfeld_moment_muB": 0.0}, "PBEsol": {"guest_Hirshfeld_moment_muB": 0.0}, "RPBE": {"guest_Hirshfeld_moment_muB": 0.0}}], "at_the_interface": [{"form": "in place of Rh, 1.0 Å from the plane", "such_places_per_nm2": 4.0, "r²SCAN": {"site_without_the_guest": {"neighbours": "1 C at a mean 2.60 Å, 9 Rh at a mean 2.72 Å and 3 Si at a mean 2.76 Å", "Voronoi_volume_A3": 14.1}, "guest_to_neighbours_A": {"C": [2.55], "Rh": [2.68, 2.68, 2.68, 2.75, 2.75, 2.75, 2.8, 2.8, 2.8], "Si": [2.84, 2.84, 2.84]}, "guest_Voronoi_volume_A3": 14.6, "largest_move_of_the_host_A": 0.09, "guest_Bader_charge_e": 1.75, "guest_Hirshfeld_moment_muB": 0.0, "segregation_energy_eV": -0.31}, "PBEsol": {"guest_Hirshfeld_moment_muB": 0.0}, "RPBE": {"guest_Hirshfeld_moment_muB": 0.0}}, {"form": "in place of Rh, 3.3 Å from the plane", "such_places_per_nm2": 11.99, "r²SCAN": {"site_without_the_guest": {"neighbours": "12 Rh at a mean 2.69 Å", "Voronoi_volume_A3": 13.8}, "guest_to_neighbours_A": {"Rh": [2.67, 2.68, 2.69, 2.7, 2.71, 2.73, 2.73, 2.73, 2.76, 2.78, 2.79, 2.79]}, "guest_Voronoi_volume_A3": 14.4, "largest_move_of_the_host_A": 0.09, "guest_Bader_charge_e": 1.72, "guest_Hirshfeld_moment_muB": 0.0, "segregation_energy_eV": -0.2}}, {"form": "in place of Rh, 3.3 Å from the plane (the tightest site)", "such_places_per_nm2": 4.0, "r²SCAN": {"site_without_the_guest": {"neighbours": "12 Rh at a mean 2.68 Å", "Voronoi_volume_A3": 13.6}, "guest_to_neighbours_A": {"Rh": [2.68, 2.69, 2.69, 2.71, 2.71, 2.71, 2.72, 2.72, 2.72, 2.79, 2.79, 2.79]}, "guest_Voronoi_volume_A3": 14.3, "largest_move_of_the_host_A": 0.11, "guest_Bader_charge_e": 1.72, "guest_Hirshfeld_moment_muB": 0.0, "segregation_energy_eV": -0.13}}, {"form": "in place of Rh, 1.1 Å from the plane (the roomiest site)", "such_places_per_nm2": 11.99, "r²SCAN": {"site_without_the_guest": {"neighbours": "1 Si at a mean 2.37 Å and 9 Rh at a mean 2.68 Å", "Voronoi_volume_A3": 14.1}, "guest_to_neighbours_A": {"Rh": [2.63, 2.65, 2.65, 2.68, 2.69, 2.7, 2.7, 2.77, 2.78], "Si": [2.75, 3.22, 3.23], "C": [3.33, 3.35, 3.82, 4.15]}, "guest_Voronoi_volume_A3": 15.0, "largest_move_of_the_host_A": 0.36, "guest_Bader_charge_e": 1.67, "guest_Hirshfeld_moment_muB": 0.0, "segregation_energy_eV": 1.03}}], "lowest_form": {"segregation_energy_eV": {"r²SCAN": -0.31, "PBEsol": -0.36, "RPBE": -0.27}, "agreement": "The methods agree on the sign. In r²SCAN, PBEsol and RPBE the interface binds the guest. They span 0.09 eV, or 25% of the largest."}, "cohesion": {"method": "The cell is parted between its two materials by 13 Å of vacuum, with a dipole correction, and relaxed. The change in the work of separation is the guest's energy on the faces less that in its lowest form at the interface (Rice and Wang's measure), so a positive one strengthens it and a negative one embrittles it. This is ideal brittle parting, with no plasticity, and it matters only as far as the guest gathers there. r²SCAN relaxed 4 of the potential's forms on the faces. The two materials stay joined at the cell's second interface.", "lab_check": "This sort missed its lab check, of the sign of a guest's effect on adhesion. With the guest in the lowest form that counted on either face, r²SCAN (in some cases r²SCAN+rVV10) had the right sign in 12 of 13 cases where it lowers a measured adhesion, and in 6 of 11 where it raises one (3 of 11 before we found values on oxides' faces unsound, and stopped counting them). With the guest kept on the wire's face those were 9 of 13 and 9 of 11. Most of the measurements are loose, and a bare face can be far more reactive than a real one.", "doubts": ["Some of these results are doubtful; see the notes after them."], "with_the_guest_on_the_face_of_the_wire": {"form": "in place of Rh, 2.0 Å beneath the outermost plane of the face of Rh", "r²SCAN": {"site_without_the_guest": {"neighbours": "12 Rh at a mean 2.68 Å", "Voronoi_volume_A3": 13.5}, "guest_to_neighbours_A": {"Rh": [2.66, 2.66, 2.66, 2.7, 2.7, 2.7, 2.7, 2.7, 2.7, 2.78, 2.78, 2.79]}, "guest_Voronoi_volume_A3": 14.1, "largest_move_of_the_host_A": 0.11, "guest_Bader_charge_e": 1.74, "guest_Hirshfeld_moment_muB": 0.02, "change_in_work_function_eV": -0.05, "segregation_energy_eV": -0.42}, "PBEsol": {"guest_Hirshfeld_moment_muB": 0.0}, "RPBE": {"guest_Hirshfeld_moment_muB": 0.0}, "change_in_work_of_separation_eV_per_guest": {"r²SCAN": -0.11, "PBEsol": -0.05, "RPBE": -0.11}, "at_this_coverage": {"r²SCAN": {"J_m2": -0.02, "percent_of_the_clean_work": -0.5}}, "agreement": "In r²SCAN and RPBE it lowers the work of separation of the interface. In PBEsol the value is within 0.05 eV of zero. They span 0.06 eV, or 55% of the largest."}, "with_the_guest_on_the_face_of_the_other_material": {"form": "added, 1.9 Å beyond the outermost plane of the face of SiC", "r²SCAN": {"guest_to_neighbours_A": {"C": [2.47], "Si": [2.56, 2.59, 2.6]}, "largest_move_of_the_host_A": 0.05, "guest_Bader_charge_e": 1.1, "guest_Hirshfeld_moment_muB": 0.44, "change_in_work_function_eV": -1.8, "segregation_energy_eV": 2.2}, "PBEsol": {"guest_Hirshfeld_moment_muB": 0.14}, "RPBE": {"guest_Hirshfeld_moment_muB": 0.34}, "change_in_work_of_separation_eV_per_guest": {"r²SCAN": 2.51, "PBEsol": 2.17}, "at_this_coverage": {"r²SCAN": {"J_m2": 0.54, "percent_of_the_clean_work": 12.2}}}, "notes_on_the_results": {"doubts": ["In r²SCAN, PBEsol and RPBE, on the faces, the cell without the guest is magnetic, and the guest can change its moments.", "The clean Rh parts more easily within itself, so this isn't where the joint would break, and its own atoms may also gain by staying on the other face."]}}, "structure": {"about": "The lowest form at the interface, relaxed in r²SCAN, in Å, from the guest outwards. The interface is normal to z.", "cell": [[8.062, 4.654, 0.0], [-8.062, 4.654, 0.0], [0.0, 0.0, 25.422]], "atoms": "Zr 0.00 0.00 0.00; C 0.00 0.00 2.55; Rh -1.35 -2.31 -0.15; Rh 2.68 -0.01 -0.15; Rh -1.33 2.33 -0.15; Rh 1.39 -2.37 -0.18; Rh 1.36 2.39 -0.18; Rh -2.75 -0.02 -0.18; Rh -1.34 0.78 -2.33; Rh 1.35 0.77 -2.33; Rh -0.01 -1.55 -2.33; Si -0.95 1.66 2.10; Si 1.91 -0.01 2.10; Si -0.96 -1.66 2.10; Rh 0.00 3.10 -2.35; Rh 2.68 -1.55 -2.35; Rh -2.68 -1.55 -2.35; Si 1.76 3.04 2.07; Si -3.52 0.00 2.07; Si 1.76 -3.05 2.07; C -2.70 1.55 2.80; C 2.70 1.55 2.79; C 0.00 3.11 2.80; C 0.00 -3.12 2.79; C -2.70 -1.56 2.80; C 2.70 -1.56 2.80; Si 0.00 0.00 4.56; Rh 4.04 -2.31 -0.14; Rh 4.04 2.31 -0.14; Rh 4.04 0.78 -2.30; Rh -4.05 0.77 -2.32; Rh 0.01 1.55 -4.52; Rh -1.35 -0.77 -4.52; Rh 1.34 -0.78 -4.52; Si 4.45 1.60 2.08; Si 4.45 -1.61 2.08; Rh 5.37 0.00 0.07; Rh -5.37 0.00 0.11; Rh -2.71 1.56 -4.53; Rh 2.71 1.56 -4.53; Rh 0.00 -3.13 -4.53; C 0.89 1.53 5.23; C -1.78 0.00 5.23; C 0.89 -1.54 5.23; Si -2.69 1.55 4.65; Si 2.69 1.55 4.65; Si 0.00 3.10 4.65; Si 0.00 -3.11 4.65; Si -2.69 -1.56 4.65; Si 2.69 -1.56 4.65; C -5.37 0.00 2.62; C 5.37 0.00 2.62; Rh 5.37 -1.54 -2.30; Rh -5.37 -1.54 -2.32; Rh 4.03 -0.76 -4.52; Rh -1.36 3.87 -4.52; Rh -2.67 -3.11 -4.52; Rh 1.34 3.88 -4.52; Rh -4.03 -0.78 -4.52; C -1.80 3.11 5.24; C 3.60 0.00 5.24; C -1.80 -3.12 5.24; Rh 0.00 0.00 -6.70; Si -5.37 0.00 4.59; Si 5.37 0.00 4.59; C -4.49 1.53 5.25; C -4.49 -1.54 5.25; Rh 6.71 0.76 -2.30; Rh -6.71 0.76 -2.32; Rh -5.38 1.55 -4.52; Rh 1.34 2.32 -6.71; Rh -1.35 2.33 -6.71; Rh -2.69 0.00 -6.71; Rh 1.34 -2.33 -6.71; Rh 2.69 0.00 -6.71; Rh -1.34 -2.33 -6.71; Si 0.89 1.54 7.13; Si -1.78 0.00 7.13; Si 0.89 -1.55 7.13; Si 7.23 0.00 2.08; C -0.90 1.56 7.74; C 1.81 -0.01 7.74; C -0.90 -1.57 7.74; Si -1.80 3.11 7.14; Si 3.59 0.00 7.14; Si -1.80 -3.12 7.14; Rh 8.04 0.00 -0.15; Rh 0.00 4.65 -6.71; Rh -4.03 2.32 -6.71; Rh -4.03 -2.33 -6.71; C 1.78 3.08 7.75; C -3.57 -0.01 7.75; C 1.78 -3.09 7.75; Si -4.48 1.54 7.14; Si -4.48 -1.55 7.14; Rh 5.37 0.00 -6.71; Rh -5.37 0.00 -6.71; C -7.15 0.00 5.25; Rh 1.35 0.77 -8.91; Rh -1.34 0.77 -8.91; Rh 0.00 -1.56 -8.91; C 4.47 1.56 7.75; C 4.47 -1.57 7.75; Rh 0.00 3.10 -8.88; Rh -2.69 -1.56 -8.88; Rh 2.69 -1.55 -8.88; Rh -4.03 0.78 -8.91; Rh -2.69 3.10 -8.91; Rh 2.69 3.10 -8.91; Rh 4.03 0.77 -8.91; Si -0.89 1.54 9.65; Si 1.79 -0.01 9.65; Si -0.89 -1.55 9.65; Si -7.16 0.00 7.14; C 0.00 0.00 10.14; Si 1.79 3.10 9.65; Si -3.59 -0.01 9.65; Si 1.80 -3.11 9.65; C 7.18 -0.01 7.75; C -2.69 1.55 10.27; C 2.69 1.55 10.27; C 0.00 -3.11 10.27; C 0.00 3.10 10.29; C 2.69 -1.56 10.29; C -2.69 -1.56 10.29; Si 4.48 1.54 9.65; Si 4.48 -1.55 9.65; Rh 0.00 1.56 -11.08; Rh -1.35 -0.79 -11.08; Rh 1.36 -0.78 -11.08; Rh 6.72 0.77 -8.91; Rh -6.72 0.77 -8.91; C -5.37 -0.01 10.14; C 5.37 -0.01 10.14; Rh 2.69 1.55 -11.14; Rh -2.69 1.55 -11.14; Rh 0.00 -3.11 -11.14; Rh 1.33 3.86 -11.08; Rh -4.02 -0.78 -11.08; Rh -1.33 3.87 -11.08; Rh 2.68 -3.09 -11.08; Rh 4.02 -0.79 -11.08; Rh -2.69 -3.09 -11.08; Si 7.16 -0.01 9.65; Rh 0.00 0.00 12.20; Rh -1.35 2.31 12.13; Rh 2.68 0.01 12.13; Rh -1.33 -2.33 12.13; Rh 1.36 2.32 12.13; Rh -2.70 0.01 12.13; Rh 1.34 -2.35 12.13; Rh 4.03 2.31 12.13; Rh -4.02 2.32 12.13; Rh -0.01 -4.65 12.13; Rh -5.37 -0.01 12.20; Rh 5.37 -0.01 12.20"}, "run_times": ["relaxations with the learned potential PET-MAD, which propose the guest's sites, 3 runs (108 to 156 atoms): 183 to 288 s each on 16 vCPUs (AMD EPYC, Intel Xeon).", "r²SCAN relaxation, 9 runs (108 to 156 atoms): 100 to 1,225 s each on 8 vCPUs (AMD EPYC, AMD EPYC 9755, Intel Xeon, Intel Xeon 6975P-C, Intel Xeon Platinum 8259CL).", "r²SCAN single point, with a search for lower electronic states, in the DFT code, 2 runs (108 to 156 atoms): 33 to 193 s each on one H200.", "r²SCAN single point, with a search for lower electronic states, in the DFT code, 2 runs (108 to 156 atoms): 517 to 1,013 s each on 16 vCPUs (AMD EPYC, Intel Xeon).", "PBEsol stresses of the perfect crystal, for its lattice, in the DFT code (1 atoms): 6 s on 16 vCPUs (AMD EPYC).", "PBEsol single point, with a search for lower electronic states, in the DFT code (108 atoms): 212 s on 16 vCPUs (Intel Xeon).", "PBEsol single point, with a search for lower electronic states, in the DFT code, 3 runs (108 to 156 atoms): 22 to 37 s each on one H200.", "RPBE stresses of the perfect crystal, for its lattice, in the DFT code (1 atoms): 5 s on 16 vCPUs (AMD EPYC).", "RPBE single point, with a search for lower electronic states, in the DFT code (108 atoms): 252 s on 16 vCPUs (AMD EPYC 9755).", "RPBE single point, with a search for lower electronic states, in the DFT code, 3 runs (108 to 156 atoms): 19 to 42 s each on one H200.", "r²SCAN single point, with a search for lower electronic states, in the DFT code, 7 runs (156 to 157 atoms): 51 to 112 s each on one H100.", "PBEsol single point, with a search for lower electronic states, in the DFT code, 4 runs (156 to 157 atoms): 26 to 85 s each on one H100.", "RPBE single point, with a search for lower electronic states, in the DFT code, 4 runs (156 to 157 atoms): 26 to 76 s each on one H100.", "r²SCAN relaxation (156 atoms): 37 s on one H200.", "r²SCAN relaxation, 5 runs (156 to 157 atoms): 34 to 48 s each on one H100."]}